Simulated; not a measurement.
{"conductor": "NiSi2 (fluorite)", "space_group": "Fm-3m (225)", "shape": "a free-standing (110) film", "atoms_in_the_bare_cut's_repeat": "Ni4Si8", "nominal_thickness_nm_at_r²SCAN's_lattice": 0.76, "series": ["The (110) films of NiSi2 (fluorite)", "Conductors' bare films of about 0.7 nm in thickness"], "about": "The ballistic conductance counts the channels that are open along the current, with the atoms at rest. It's the most that this perfect periodic structure could pass, with ideal contacts, and isn't a resistivity: a real line conducts far less once it's longer than a mean free path, and roughness can scatter its surface's states most.", "method": "Plane-wave PAW DFT in VASP, in r²SCAN, PBEsol and RPBE, at 450 eV, with the datasets Si and Ni, about 15 Å of vacuum and no dipole correction. The structure is r²SCAN's, and in PBEsol and RPBE it's scaled evenly to that method's own bulk volume, without being relaxed again. The self-consistent run, which gives the work function, has a Gaussian smearing of 0.06 eV, and k-points that span 60 Å or more. In its fixed potential we took the bands and their slopes at 309 k-points in r²SCAN, on a mesh that is 2 times as fine near the Fermi level. Our own script then continued each level linearly across its cell of that mesh, found the chemical potential at 300 K, and averaged the number of open channels over the electrons' energies. The bulk's values are calculated likewise, along the same direction. The nominal thickness is that of a layer that holds the conductor's atoms at the bulk's mean volume for an atom. The excess energy is at 0 K, over as much of the bulk crystal as its atoms make. 1 fΩ m² is 10⁻¹⁵ Ω m², and one quantum is 77.5 µS.", "structure_found_by": "It's a flat cut through the crystal. It keeps r²SCAN's bulk lattice along its plane, in the shortest repeat. PBEsol relaxed all its atoms, both as cut and from a shaken start with no symmetry. The shaken one ended no lower, to within 5 meV, so r²SCAN then relaxed the other. Longer repeats and other packings weren't searched, so it needn't be the lowest form, and a real film might reconstruct or break up. r²SCAN's relaxation has 0.1 eV of smearing, and k-points that span 40 Å or more. With those it also tried a start with parallel moments and one with mixed signs. No moment of 0.1 μB stayed that lowers the cell by 3 meV, so the final runs start with no spin.", "tests": "Our sums gave free electrons' exact conductance within 1% in one, two and three dimensions, but they can miscount at a node or a small gap, usually upwards, unless the mesh there is very fine. Several metals' bulk conductances are within about 1% of those that a second code, our DFT code, gave by another method, and CoSi's and CuAl2's within 3%. A finer mesh moved most tested bulks' by at most about 1%. In seven films, of Cu, Ru, Mo, NiAl, MoP, CoSi and NbAs, a cutoff of 600 eV, 5 Å more vacuum, denser k-points or a finer mesh for the bands moved r²SCAN's conductance by at most 1.1%, its excess energy by 0.4% and its work function by 0.03 eV (0.7%). ", "lab_check": "The conductance hasn't been checked against measurements. The work functions missed our check, on 24 clean faces of ten elements, in films of 1.5 nm or more, against Derry, Kern and Worth's recommended values (as arXiv:1902.07811 quotes them). On average r²SCAN's were 0.28 eV (5.9%) off, PBEsol's 0.20 eV (4.2%) and RPBE's 0.41 eV (8.7%), mostly too low, where our mark was 5%. Their changes between faces were 38 to 43% off, against a mark of 35%, though about 89% had the right sign.", "results": {"r²SCAN": {"ballistic_conductance_along": {"[1-10]": {"in_quanta_of_2e2_over_h_per_nm_of_width": 4.35, "per_area_of_the_cross_section_per_fOhm_m2": 0.443, "the_bulk's_per_fOhm_m2": 0.551, "over_the_bulk's": 0.803, "quanta_with_the_chemical_potential_shifted_by_eV": {"-0.2": 3.61, "-0.1": 4.0, "+0.1": 5.16, "+0.2": 5.32}, "conductivity_over_the_bulk's_if_all_states_had_one_lifetime": 0.864}, "[001]": {"in_quanta_of_2e2_over_h_per_nm_of_width": 4.84, "per_area_of_the_cross_section_per_fOhm_m2": 0.492, "the_bulk's_per_fOhm_m2": 0.522, "over_the_bulk's": 0.942, "quanta_with_the_chemical_potential_shifted_by_eV": {"-0.2": 3.06, "-0.1": 4.09, "+0.1": 6.35, "+0.2": 6.85}, "conductivity_over_the_bulk's_if_all_states_had_one_lifetime": 0.88}}, "density_of_states_at_the_chemical_potential_per_eV_and_atom_of_the_conductor": 0.238, "the_bulk's_density_of_states": 0.272, "work_function_eV": 4.6, "excess_energy_eV_per_atom": 0.26, "excess_energy_per_nominal_surface_J_m2": 1.22}, "PBEsol": {"lengths_scaled_by": 1.0016, "ballistic_conductance_along": {"[1-10]": {"in_quanta_of_2e2_over_h_per_nm_of_width": 4.9, "per_area_of_the_cross_section_per_fOhm_m2": 0.498, "the_bulk's_per_fOhm_m2": 0.584, "over_the_bulk's": 0.853, "quanta_with_the_chemical_potential_shifted_by_eV": {"-0.2": 3.93, "-0.1": 4.28, "+0.1": 5.26, "+0.2": 5.44}, "conductivity_over_the_bulk's_if_all_states_had_one_lifetime": 0.846}, "[001]": {"in_quanta_of_2e2_over_h_per_nm_of_width": 5.53, "per_area_of_the_cross_section_per_fOhm_m2": 0.562, "the_bulk's_per_fOhm_m2": 0.552, "over_the_bulk's": 1.02, "quanta_with_the_chemical_potential_shifted_by_eV": {"-0.2": 3.13, "-0.1": 4.05, "+0.1": 6.72, "+0.2": 6.95}, "conductivity_over_the_bulk's_if_all_states_had_one_lifetime": 0.817}}, "density_of_states_at_the_chemical_potential_per_eV_and_atom_of_the_conductor": 0.348, "the_bulk's_density_of_states": 0.29, "work_function_eV": 4.65, "excess_energy_eV_per_atom": 0.285, "excess_energy_per_nominal_surface_J_m2": 1.33}, "RPBE": {"lengths_scaled_by": 1.0172, "ballistic_conductance_along": {"[1-10]": {"in_quanta_of_2e2_over_h_per_nm_of_width": 5.01, "per_area_of_the_cross_section_per_fOhm_m2": 0.501, "the_bulk's_per_fOhm_m2": 0.595, "over_the_bulk's": 0.842, "quanta_with_the_chemical_potential_shifted_by_eV": {"-0.2": 4.17, "-0.1": 4.42, "+0.1": 4.91, "+0.2": 5.12}, "conductivity_over_the_bulk's_if_all_states_had_one_lifetime": 0.824}, "[001]": {"in_quanta_of_2e2_over_h_per_nm_of_width": 5.46, "per_area_of_the_cross_section_per_fOhm_m2": 0.547, "the_bulk's_per_fOhm_m2": 0.569, "over_the_bulk's": 0.961, "quanta_with_the_chemical_potential_shifted_by_eV": {"-0.2": 3.48, "-0.1": 3.81, "+0.1": 6.22, "+0.2": 6.6}, "conductivity_over_the_bulk's_if_all_states_had_one_lifetime": 0.727}}, "density_of_states_at_the_chemical_potential_per_eV_and_atom_of_the_conductor": 0.38, "the_bulk's_density_of_states": 0.3, "work_function_eV": 4.53, "excess_energy_eV_per_atom": 0.207, "excess_energy_per_nominal_surface_J_m2": 0.94}}, "agreement_on_the_conductance_per_area": {"[1-10]": {"range_across_methods_as_percent_of_their_mean": 12, "it_is": "below the bulk's in every method"}, "[001]": {"range_across_methods_as_percent_of_their_mean": 13, "it_is": "within 3% of the bulk's in at least one method"}}, "inside_the_film": {"about": "In r²SCAN. The shares of the conductance along [1-10] weigh each state by its projections on the atoms' spheres, which favour d orbitals.", "layers": 4, "spacings_of_the_top_layers_in_the_bulk_and_here_A": [[1.903, 1.887], [1.903, 1.917], [1.903, 1.887]], "percent_of_the_conductance_by_layer_from_the_top": [["NiSi2", 29.3], ["NiSi2", 20.7], ["NiSi2", 20.7], ["NiSi2", 29.3]]}, "structure_in_r²SCAN": {"repeat_A": [[3.8064, 0.0, 0.0], [0.0, 5.3831, 0.0]], "currents'_directions": {"[1-10]": [1.0, 0.0, 0.0], "[001]": [0.0, 1.0, 0.0]}, "atoms_A": [["Si", 0.0, 4.124, 7.503], ["Si", 0.0, 1.259, 7.503], ["Ni", 1.903, 2.692, 7.507], ["Si", 1.903, 1.341, 9.328], ["Si", 1.903, 4.042, 9.328], ["Ni", 0.0, 0.0, 9.518], ["Si", 0.0, 4.032, 11.372], ["Si", 0.0, 1.351, 11.372], ["Ni", 1.903, 2.692, 11.182], ["Si", 1.903, 1.433, 13.197], ["Si", 1.903, 3.95, 13.197], ["Ni", 0.0, 0.0, 13.193]]}, "run_times": ["r²SCAN relaxation of a bulk crystal, in VASP, 2 runs (3 atoms): 15 to 37 s each on 16 vCPUs (Intel Xeon).", "r²SCAN bands of a bulk crystal, in VASP (3 atoms): 272 s on 32 vCPUs (AMD EPYC).", "PBEsol relaxation of a bulk crystal, in VASP, 2 runs (3 atoms): 10 to 131 s each on 16 vCPUs (AMD EPYC, Intel Xeon).", "PBEsol bands of a bulk crystal, in VASP (3 atoms): 109 s on 32 vCPUs (AMD EPYC).", "RPBE relaxation of a bulk crystal, in VASP, 2 runs (3 atoms): 12 to 18 s each on 16 vCPUs (AMD EPYC).", "RPBE bands of a bulk crystal, in VASP (3 atoms): 127 s on 32 vCPUs (AMD EPYC).", "PBEsol relaxation of a film, in VASP, 2 runs (12 atoms): 135 to 206 s each on 16 vCPUs (AMD EPYC, Intel Xeon).", "r²SCAN relaxation of a film, in VASP (12 atoms): 425 s on 16 vCPUs (AMD EPYC).", "r²SCAN single point of a film, in VASP, 2 runs (12 atoms): 323 to 356 s each on 16 vCPUs (AMD EPYC, Intel Xeon).", "r²SCAN bands of a film, in VASP (12 atoms): 2,464 s on 16 vCPUs (Intel Xeon).", "r²SCAN single point of a bulk crystal, in VASP (3 atoms): 211 s on 16 vCPUs (Intel Xeon).", "PBEsol bands of a film, in VASP (12 atoms): 990 s on 16 vCPUs (AMD EPYC).", "PBEsol single point of a bulk crystal, in VASP (3 atoms): 66 s on 16 vCPUs (Intel Xeon).", "RPBE bands of a film, in VASP (12 atoms): 1,380 s on 16 vCPUs (Intel Xeon).", "RPBE single point of a bulk crystal, in VASP (3 atoms): 81 s on 16 vCPUs (AMD EPYC)."]}